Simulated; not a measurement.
{"formula": "VMn6Al5", "space_group": "Immm", "property": "magnetocrystalline anisotropy and orbital moments", "method": {"name": "r²SCAN with spin–orbit coupling, in the projected form, by second variation, summed by tetrahedra, without the spins' canting", "program": "dft", "known_error": "On 20 ferromagnetic metals in our tests, given their measured structures and orders, it had the measured easy direction for 16 and the anisotropy constant within a factor of two for 10, but another order can reverse its sign. r²SCAN has no unique form for spins that can tilt. On 60 random magnets with small cells, in the DFT code but with smearing, older PAW data and coarser k-meshes, the spin–orbit part in its multicollinear form, which we trust less, differed from the projected form's by a median of 21%, and had the other sign for 6."}, "notes": ["The anisotropy field is 2K/M, the magnetic hardness is √(K/μ₀M²), and the bound on the energy product is for a coercivity as large as that field.", "The anisotropy is for 0 K, and includes the dipolar energy. We haven't tested the orbital moments against measurements.", "The remaining notes are on the crystal's structure and ground state.", "r²SCAN can give a metal moments that are too large, or that the real one lacks, and can choose the wrong order.", "r²SCAN's large moments on Mn made several metals' volumes over 5% too large in our tests."], "structure": {"cell": {"a": 4.292, "b": 6.058, "c": 12.889}, "sites": [["V", "2a", 0, 0, 0], ["Mn", "4h", 0, 0.2524, 0.5], ["Mn", "8l", 0, 0.2492, 0.1669], ["Al", "2d", 0.5, 0, 0.5], ["Al", "4i", 0, 0, 0.3337], ["Al", "4j", 0.5, 0, 0.1647]], "relaxed_in": "r²SCAN", "starting_structure": "a calculated one from the Alexandria database"}, "values": {"anisotropy_constant_MJ_per_m3": 0.039, "anisotropy_energy_meV_per_magnetic_atom": 0.0058, "easy_axis": "b", "hard_axis": "c", "direction_is_clear_of_the_k_point_error": true, "anisotropy_field_T": 0.08, "magnetic_hardness_parameter": 0.18, "bound_on_the_energy_product_kJ_per_m3": 73, "spin_magnetisation_T": 1.21, "orbital_moments_μB": {"spins along b": {"V": -0.021, "Mn1": 0.017, "Mn2": 0.02}, "spins along a": {"V": -0.021, "Mn1": 0.017, "Mn2": 0.019}}}, "ground_state": {"method": "r²SCAN", "program": "dft", "energy_above_hull_meV_per_atom": 42, "magnetic_order": "ferrimagnetic"}, "notes_on_the_results": {"notes": ["In the calculated order, spins are opposed in all of the Mn1–V pairs at 2.62 Å and in all of the Mn2–V pairs at 2.63 Å. An element's sites are numbered as they come in the structure. The real crystal's pattern can be another.", "Spin–orbit coupling is added to the collinear state by second variation. In r²SCAN the spin moments within atomic spheres are V −1.95, Mn1 3.33, Mn2 3.33, Al1 −0.07, Al2 −0.12, Al3 −0.07 μB. The magnetic atoms are taken to be those of V, Mn1 and Mn2.", "The easiest direction is b. Spins along a cost 0.0058 meV per magnetic atom more, and along c, the hardest, 0.0178. The barrier between the first two is K = 0.0389 MJ/m³, to within about 0.0061 from the k-points and how they are summed.", "In meV per magnetic atom, the energy along a less that along b is made of +0.0051 from spin–orbit coupling in second variation with smearing, +0.0007 from removing the smearing and +0.0000 from the dipolar fields between the atoms (without a sample's shape). Half the change in each element's spin–orbit energy is V +0.0012, Mn +0.0040, Al −0.0001. That splits what two elements cause together equally between them, and would add up to the first part if second order were exact.", "Orbital moments are means over a site's atoms, projected on orthogonalised (Löwdin) atomic orbitals, in second variation, and positive where parallel to the atom's spin.", "The dipolar part is summed over the spin density of the run without spin–orbit coupling. It leaves out each atom's field on itself, taking an atom to be all the points that lie nearest to it. With touching spheres as the atoms, it would be −0.0001 meV per magnetic atom, in place of +0.0000.", "In its projected form, r²SCAN sees the spin density only along the direction that is being tested, so a tilt of the spins away from that direction has no exchange field. Symmetry lets the spins cant when they lie along some of these directions. The projected form leaves out the energy of that canting, which can exceed the whole anisotropy, and reverse its sign.", "The finest k-mesh has 1,944 points. The directions' energies are summed on it by tetrahedra, which have no smearing but converge more slowly with the k-mesh. The density, the spin and orbital moments and the elements' shares have a Gaussian smearing of 0.1 eV. The PAW data and the cutoff, of 528 eV, are the defaults of the DFT code."]}, "run_times": {"this_property": ["r²SCAN single point (12 atoms, 243 k-points, spin-polarised): 24 s on 4 vCPUs (Intel Xeon).", "NumPy and SciPy, dipolar sum over the spin density: 6 s on 4 vCPUs (Intel Xeon).", "r²SCAN single point with force-theorem magnetic anisotropy, continued from the converged state (12 atoms, 243 k-points, 1,944-point k-mesh for the non-self-consistent bands, spin-polarised): 4.7 min on 4 vCPUs (Intel Xeon).", "Together these used 21 vCPU-minutes."]}}